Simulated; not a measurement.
{"formula": "IrGe", "space_group": "Pnma", "property": "an error bar on a formation energy", "method": {"name": "BEEF-vdW's ensemble, starting from the crystal as relaxed in r²SCAN", "program": "VASP 6.6.1", "settings": {"compare": "elements"}, "run_in": "BEEF-vdW", "as_run": ["Energies in BEEF-vdW, by VASP. Each spread is one standard deviation over its ensemble of functionals, with the structures and densities held.", "The crystal was relaxed again in BEEF-vdW, without spin, as its ground state had no moments, and its volume grew by 3.7%."], "by_quantity": ["formation energy: BEEF-vdW, with its ensemble's spread"], "in_general": "The crystal, its elements and competing phases are relaxed in BEEF-vdW, which has an ensemble of variants (Wellendorff et al., 2012). All variants are GGAs with the same dispersion, so their spread misses shared errors. Of our 124 nonmagnetic compounds, 65% had a measured enthalpy within one spread. BEEF-vdW's formation enthalpies averaged 0.18 eV per atom too shallow for insulators, 0.12 for carbides, nitrides and borides, and about right for intermetallics. VASP gives the energies, their parts, forces and stresses, and ASE makes the ensemble's members from the parts. Our own scripts step the structures to their minima, take differences between phases, and work out the members' spread and shares."}, "notes": ["Energies in BEEF-vdW, by VASP. Each spread is one standard deviation over its ensemble of functionals, with the structures and densities held.", "It wasn't set against any competing phase."], "values": {"formation_energy_in_BEEF-vdW_in_eV_per_atom": -0.27, "spread_of_the_formation_energy_over_BEEF-vdW's_ensemble_in_eV_per_atom": 0.066}, "structure": {"cell": {"a": 5.569, "b": 3.577, "c": 6.278}, "sites": [["Ir", "4c", 0.0013, 0.25, 0.2094], ["Ge", "4c", 0.1935, 0.25, 0.5785]], "relaxed_in": "r²SCAN", "starting_structure": "a measured one from the Crystallography Open Database"}, "notes_on_the_results": {"notes": ["The crystal was relaxed again in BEEF-vdW, without spin, as its ground state had no moments, and its volume grew by 3.7%.", "Formation energy: −0.270 eV per atom, with a spread of 0.066, from fcc Ir (space group Fm-3m) and Ge (space group Fd-3m)."], "on_the_method": {"uncertainty_of_the_calculation": {"formation energy": "0.07 eV per atom"}}}, "run_times": {"this_calculation": ["VASP, BEEF-vdW single point, 2 runs (8 atoms): 34 s (54 k-points, light settings) and 79 s (360 k-points) on 16 vCPUs.", "The learned potential PET-OMat, finite-difference Hessian to precondition DFT's relaxation, 2 runs (8 atoms): 8 to 9 s each on 4 vCPUs (AMD EPYC).", "VASP, BEEF-vdW relaxation, 2 runs (8 atoms): 2.9 min (168 k-points, 4 steps) and 3.6 min (360 k-points, 3 steps) on 16 vCPUs.", "VASP, BEEF-vdW single point with its error ensemble, 3 runs: from 20 s (2 atoms, 13×13×13 k-mesh) to 2.1 min (8 atoms, 360 k-points) on 16 vCPUs (AMD EPYC), summing to 2.8 min.", "Together these used 3.0 vCPU-hours."]}}